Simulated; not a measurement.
{"formula": "In5As3S3", "space_group": "Pmm2", "property": "surface energy and band edges", "of": {"face": "(0 1 1)", "terminations": ["In, with AsS at 0.33 Å and 2 In at 1.71 Å beneath it as cut", "AsS, with In at 0.31 Å and In at 0.57 Å beneath it as cut"]}, "method": {"name": "r²SCAN+rVV10 on a slab", "program": "dft"}, "notes": ["The cut breaks 5.2 In–As (2.60 to 2.63 Å) and 1.7 In–S (2.50 Å) bonds per nm², for the two new faces together.", "The slab's two sides differ, so its energy and stress are their means, and any pair of numbers is in the order of the terminations.", "The slab is bare and stoichiometric. A learned potential (PET-OMat) chose its cut."], "caution": "Some of these results are doubtful; see the notes after them.", "values": {"mean_surface_energy_J_per_m2": null, "ionisation_energy_eV": null, "electron_affinity_eV": null}, "structure": {"cell": {"a": 4.167, "b": 12.451, "c": 5.933}, "sites": [["In", "1a", 0, 0, 0], ["In", "2g", 0, 0.3485, 0.0274], ["In", "2h", 0.5, 0.1768, 0.5052], ["As", "1c", 0.5, 0, 0.2634], ["As", "2g", 0, 0.1779, 0.7669], ["S", "1b", 0, 0.5, 0.7775], ["S", "2h", 0.5, 0.3461, 0.2776]], "relaxed_in": "r²SCAN+rVV10", "starting_structure": "a calculated one, made by putting other elements into a structure from the Materials Project or the Crystallography Open Database and relaxing it with the learned potential PET-OMat", "slab": {"atoms": 66, "thickness_A": 16.1, "surface_cell": {"a": 8.33, "b": 13.79, "gamma": 90.0}}}, "ground_state": {"method": "r²SCAN+rVV10", "program": "dft", "energy_above_hull_meV_per_atom": 55, "magnetic_order": "none"}, "notes_on_the_results": {"notes": ["As cut, the slab seems to have an electric field inside, from a polar cut or from charge that passes between its sides, and it wasn't relaxed. Another termination of this face needn't have one. Such a field tilts a slab's levels, and makes its energy depend on its thickness. So its figures are unreliable, and none is given as a value.", "The remaining notes are on the crystal's structure and ground state.", "At its size, the gap in r²SCAN+rVV10 is typically 20 to 40% too narrow, by our tests, and can be under half the real one."], "on_the_method": {"known_error": "None applies, since it gives no value."}}, "run_times": {"this_property": ["The learned potential PET-OMat, first guess at the structure, which DFT may not use (11 atoms): 7 s on 4 vCPUs (Intel Xeon).", "The learned potential PET-OMat, screening and relaxations of candidate slabs, 5 runs (at most 128 atoms): from 42 s (1 face) to 7.1 min (13 faces) on 16 vCPUs, summing to 13 min.", "r²SCAN+rVV10 single point, 25 runs: from 16 s (22 atoms, 35 k-points, cell with vacuum) to 4.5 min (55 atoms, 50 k-points, cell with vacuum) on 16 vCPUs (AMD EPYC), summing to 43 min.", "r²SCAN+rVV10 single point, 2 runs (11 atoms): 11 s (12 k-points, cell with vacuum) and 25 s (135 k-points) on 4 vCPUs (AMD EPYC).", "r²SCAN+rVV10 single point, 4 runs: from 11 s (11 atoms, 105 k-points) to 45 s (22 atoms, 81 k-points) on 4 vCPUs, summing to 1.9 min.", "r²SCAN+rVV10 relaxation in a fixed cell (11 atoms, 24 k-points, cell with vacuum, 6 steps): 31 s on 4 vCPUs (AMD EPYC).", "r²SCAN+rVV10 relaxation in a fixed cell, 3 runs (cell with vacuum): from 29 s (22 atoms, 24 k-points, 5 steps) to 4.4 min (110 atoms, 4 k-points, 9 steps) on 16 vCPUs (AMD EPYC), summing to 6.3 min.", "r²SCAN+rVV10 single point with band energies, 2 runs (cell with vacuum): 36 s (22 atoms, 35 k-points, bands at 33 k-points) and 6.4 min (110 atoms, 9 k-points, bands at 12 k-points) on 16 vCPUs (AMD EPYC).", "r²SCAN+rVV10 single point with band energies (11 atoms, 64 k-points, bands at 1 k-point): 14 s on 4 vCPUs (AMD EPYC).", "HSE06 single point with band energies (11 atoms, 64 k-points, bands at 1 k-point): 29 s on 16 vCPUs (AMD EPYC).", "HSE06 single point, 2 runs (cell with vacuum): 20 s (11 atoms, 12 k-points) and 6.4 min (66 atoms, 4 k-points) on 16 vCPUs (AMD EPYC).", "Together these used 21 vCPU-hours.", "These runs were for 9 cuts of its faces together."]}}